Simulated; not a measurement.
{"formula": "LaCuOTe", "space_group": "P4/nmm", "property": "a U for most anions' p and metals' d shells, and the gap", "method": {"name": "ACBN0, starting from the crystal as relaxed in r²SCAN", "program": "Octopus 16.4; Quantum ESPRESSO 7.5", "run_in": "PBEsol+U by ACBN0", "as_run": ["Octopus calculated a U, less its J, for each shell below, from its own orbitals and occupations by ACBN0, self-consistently in PBEsol, without spin or spin–orbit coupling and with no atom moved."], "by_quantity": ["band gap: PBEsol with ACBN0's U's"], "in_general": "ACBN0 gives most anions' p shells and most metals' filled or filling d shells a U, from their Hartree–Fock energy, self-consistently in PBEsol without spin–orbit coupling. Its orbitals aren't orthogonalised, which can change gaps by 1 eV. A magnet starts from its ground state's order, and its orbitals' states aren't searched. On 67 crystals, four magnetic, our tests missed measured gaps by 0.5 eV on average, and by up to 2.4. Octopus calculates the U's and the bands, and Quantum ESPRESSO checks the gap with the same U's. Our own scripts read the gaps from them."}, "notes": ["Octopus calculated a U, less its J, for each shell below, from its own orbitals and occupations by ACBN0, self-consistently in PBEsol, without spin or spin–orbit coupling and with no atom moved.", "The band edges were sought on the k-mesh, and at the ground state's own edges and nearest valleys."], "values": {"band_gap_by_ACBN0_in_eV": 1.71, "mean_U_of_the_most_electronegative_anion's_p_shell_by_ACBN0_in_eV": 4.5}, "structure": {"origin_choice": 2, "cell": {"a": 4.178, "c": 9.376}, "sites": [["La", "2c", 0.25, 0.25, 0.3737], ["Cu", "2a", 0.75, 0.25, 0], ["O", "2b", 0.75, 0.25, 0.5], ["Te", "2c", 0.25, 0.25, 0.8266]], "relaxed_in": "r²SCAN", "starting_structure": "a calculated one from the Materials Project"}, "notes_on_the_results": {"notes": ["Hubbard U: Cu 3d 12.59, O 2p 4.49 and Te 5p 1.29 eV. No other shell gets one. A state counts towards a U by its share on that shell, so the U is smaller, often by half, where the shell's band mixes with another.", "Band gap: those U's give 1.71 eV (Quantum ESPRESSO, which checks it, gives 1.75 eV). It is direct. In plain PBEsol, on the same structure, the gap is 1.09 eV."]}, "run_times": {"this_calculation": ["Octopus, PBEsol ACBN0 self-consistent DFT+U ground state with a second run without U (8 atoms, 32 k-points, 26×26×56 real-space grid): 13 min on 16 vCPUs (AMD EPYC)."]}}